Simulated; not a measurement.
{"material": "amorphous SiO₂/largely crystalline HfO₂ with an oxide layer of 75% Mo and 25% Ti", "family": "dipole layers between amorphous silica and largely crystalline hafnia", "design": {"dopant": "Mo", "codopant": "Ti", "share": 25}, "added_cations_1e14_per_cm2": {"Mo": 5.44, "Ti": 1.81}, "method": "Learned potentials made this structure. NEP89 quenched the two films, and PET-MAD relaxed them, and then, with every mass set to 25 u, melted the middle of the stack at 5000 K, held it at 3200 K for 4.5 ps, cooled it to 1400 K in 9 ps and then to 100 K, and relaxed it. r²SCAN at 500 eV (PAW, Γ point, dipole correction) then relaxed it for up to 12 steps, towards 0.12 eV/Å. Atoms tagged 0 stayed where the potentials put them, and those tagged 2 moved as one body. The undoped stacks' and crystalline oxides' values were calculated beforehand in the DFT code, with the same PAW files. A threshold shift is the vacuum step of a blank, which is the same stack with a layer of HfO₂, less this stack's.", "check_against_measurements": "This method missed its check: for six elements, differences between mean shifts were 0.32 V off, where 0.25 was allowed and predicting no change gives 0.44. That supports a large change's direction, and not its size. The other quantities are unchecked. No measured shift was compared for Mo. Measured with Ti alone, in other stacks: about +0.25 V for 1 nm of its oxide (Maeng et al., Applied Physics Letters 96, 082905, 2010).", "limits": "There is no silicon channel, gate metal or fixed charge, and the layer was put at the interface by hand. The potentials have no explicit long-range electrostatics. PET-MAD's energies favour large dipoles more than r²SCAN's do, so it probably exaggerates differences between layers. The slab's free faces can set its gap. The melt's height is fixed by an assumed volume for each oxide, which the added thickness mostly repeats.", "note": "This is one small glass. Its step scatters from glass to glass by 0.6 to 1.2 V, depending on the layer, so only the mean of many is a prediction. A state's shares are as the DFT code divides it among the atoms, and another division would give other shares.", "zero_of_the_shifts": "The blank only adds HfO₂ to HfO₂, which should shift nothing, yet its vacuum step lies 0.26 ± 0.05 V from that of the stack with no layer, for an unknown cause. So the zero of these shifts is unsure by about that much, and those from the blank were mostly more negative than the measured ones.", "threshold_shift_of_all_cells_V": {"mean": -0.298, "standard_error": 0.073, "cells": 119, "mean_from_the_stack_with_no_layer": -0.015}, "r2SCAN": {"vacuum_step_hafnia_less_silica_eV": -0.925, "slab_gap_eV": 2.465, "highest_filled_state_shares": {"Si": 0.0, "O": 0.96, "Hf": 0.04, "Mo": 0.0, "Ti": 0.0}, "lowest_empty_state_shares": {"Si": 0.01, "O": 0.37, "Hf": 0.02, "Mo": 0.59, "Ti": 0.0}, "threshold_shift_V": -1.217, "largest_force_left_eV_per_angstrom": 0.091, "dopants": {"Mo": {"effective_coordination_number": 3.96, "oxygen_bond_angstrom": 1.793, "share_of_its_oxygens_on_Si": 0.16, "share_of_its_oxygens_on_Hf": 0.44}, "Ti": {"effective_coordination_number": 4.64, "oxygen_bond_angstrom": 1.897, "share_of_its_oxygens_on_Si": 0.0, "share_of_its_oxygens_on_Hf": 0.67}}, "Si_O_Si_bridges": 45, "oxygens_on_one_Si": 6, "O_O_bonds": 0}, "structure_from_the_learned_potentials": {"cell_angstrom": [10.5, 10.5, 30.0], "elements": "Si Si O O O Si O Si Si O O Si O O Si O O O O O O Si O O Si Si Si Si O O O Si O O O O Si O Si O O O O O Si O O O Si O O Si O Si O O Si O O O Si O Si O O O O O Si O Si O Hf O Hf O O O O O O O O O Hf Hf Hf Hf O O O O O O O Hf Hf Hf O O O O O Hf Hf O O O O Hf O Hf O O O Hf O Hf Hf O Hf O O Hf O O O O Hf Hf Hf O Hf O O O O O Hf O Hf O O O Mo O O O O O Mo O O Mo Mo O O O Mo O Ti O O Ti O Mo O O O O O O O O", "tags": "110100111011100001001011010000100110001000000011011111000101111100111011111111111121212121222112112221222221222212122122121212212121112121111222111111111111111111111111111111", "positions_angstrom": [[9.886, 3.781, 11.902], [5.825, 7.613, 9.424], [6.332, 1.3, 5.048], [5.924, 4.487, 10.12], [5.314, 8.679, 8.255], [4.929, 1.329, 5.902], [3.358, 4.34, 10.745], [7.383, 3.75, 10.269], [2.916, 10.149, 12.74], [9.841, 3.925, 6.775], [4.573, 2.388, 9.702], [7.355, 1.154, 11.986], [0.712, 4.608, 11.538], [1.359, 10.039, 5.294], [8.41, 9.022, 7.242], [3.289, 8.158, 5.475], [5.456, 6.79, 6.271], [8.482, 4.377, 11.295], [3.045, 9.826, 7.487], [9.927, 9.384, 6.813], [4.321, 7.196, 9.987], [8.284, 3.799, 7.236], [10.145, 2.325, 11.194], [7.373, 6.826, 15.874], [10.483, 0.13, 5.94], [0.757, 9.407, 10.569], [7.74, 1.018, 5.822], [6.879, 6.454, 6.966], [4.402, 2.863, 5.982], [0.426, 1.409, 6.81], [0.29, 0.247, 9.739], [3.821, 6.833, 6.254], [3.861, 0.31, 5.211], [7.126, 3.463, 18.937], [7.275, 4.263, 14.239], [8.003, 7.577, 6.637], [0.567, 2.962, 7.201], [3.082, 6.84, 7.732], [0.61, 1.827, 9.999], [7.867, 2.301, 6.809], [8.279, 9.181, 8.834], [9.19, 0.723, 5.068], [6.716, 6.516, 8.585], [3.444, 5.372, 5.627], [4.472, 10.071, 8.261], [1.948, 3.514, 6.627], [8.167, 1.898, 13.139], [4.119, 10.414, 9.772], [2.856, 9.693, 5.857], [9.219, 1.98, 18.105], [7.073, 2.221, 10.785], [2.805, 7.28, 9.268], [6.871, 8.132, 10.594], [8.42, 3.126, 14.189], [8.104, 3.951, 8.828], [0.556, 2.949, 8.819], [3.469, 4.04, 6.577], [1.478, 9.896, 11.991], [7.447, 10.14, 6.604], [4.967, 6.1, 16.946], [4.455, 4.001, 9.603], [2.169, 1.819, 10.334], [2.088, 5.263, 11.103], [1.91, 8.589, 9.729], [3.98, 4.497, 8.082], [5.157, 0.792, 7.435], [1.817, 6.114, 9.779], [8.036, 10.365, 11.302], [3.661, 1.307, 10.445], [7.414, 4.981, 6.541], [8.273, 9.03, 10.431], [9.835, 8.589, 10.814], [7.666, 7.01, 20.651], [0.91, 7.228, 19.566], [7.632, 3.692, 20.813], [5.766, 2.894, 21.371], [9.416, 2.803, 21.298], [6.06, 3.894, 16.714], [0.43, 4.292, 19.447], [2.296, 8.219, 21.332], [9.779, 0.237, 20.538], [8.907, 5.337, 20.775], [2.406, 9.51, 24.944], [6.034, 8.12, 21.169], [2.403, 2.826, 23.418], [8.903, 10.426, 18.66], [5.903, 8.075, 23.424], [7.263, 2.277, 17.158], [4.154, 6.672, 22.938], [6.324, 5.322, 20.897], [9.405, 9.506, 24.948], [7.653, 9.194, 23.131], [2.403, 1.45, 24.89], [9.57, 7.815, 21.291], [3.87, 8.908, 19.352], [4.156, 0.161, 24.515], [0.678, 1.846, 20.738], [5.668, 4.993, 18.476], [2.404, 6.7, 24.893], [0.654, 9.194, 23.128], [0.657, 6.673, 22.937], [5.504, 0.225, 20.622], [0.654, 3.944, 23.125], [5.904, 2.827, 23.418], [7.655, 0.16, 24.516], [2.401, 4.259, 24.945], [7.652, 6.674, 22.937], [2.385, 5.59, 20.956], [4.153, 1.423, 22.934], [7.654, 5.41, 24.517], [0.656, 1.422, 22.932], [9.404, 2.826, 23.418], [1.446, 2.283, 13.853], [5.905, 4.255, 24.947], [7.854, 8.731, 19.341], [4.153, 5.41, 24.519], [7.655, 1.422, 22.934], [2.191, 0.253, 18.252], [0.655, 5.41, 24.516], [9.404, 6.697, 24.891], [0.376, 5.925, 20.905], [4.154, 3.944, 23.13], [1.975, 0.244, 20.469], [9.404, 8.076, 23.422], [2.075, 7.016, 14.792], [4.157, 9.196, 23.127], [9.404, 1.446, 24.887], [0.443, 9.618, 18.578], [2.405, 8.076, 23.421], [4.183, 1.756, 20.502], [0.655, 0.161, 24.514], [4.929, 2.898, 13.521], [4.243, 4.889, 21.13], [3.822, 1.258, 18.68], [5.903, 9.504, 24.952], [2.494, 2.77, 21.317], [9.405, 4.257, 24.945], [7.068, 0.662, 18.298], [6.057, 5.376, 15.326], [4.345, 3.745, 19.512], [0.612, 9.133, 20.549], [5.905, 1.444, 24.885], [7.655, 3.944, 23.128], [5.901, 6.695, 24.893], [4.95, 1.339, 14.143], [2.82, 7.24, 17.768], [3.616, 8.672, 12.76], [4.439, 6.308, 19.657], [3.615, 2.427, 15.654], [1.33, 0.837, 16.387], [1.892, 2.263, 15.488], [4.475, 7.991, 15.205], [8.589, 2.472, 15.645], [3.369, 7.076, 13.736], [4.182, 8.144, 16.981], [8.54, 9.321, 16.918], [2.552, 6.248, 12.304], [4.595, 5.753, 13.972], [8.033, 7.654, 17.364], [6.09, 0.55, 12.879], [5.698, 9.272, 19.715], [5.986, 1.312, 15.567], [5.797, 8.575, 17.707], [2.899, 7.296, 19.722], [9.55, 6.992, 17.581], [10.405, 3.478, 17.939], [7.178, 6.411, 18.702], [1.089, 1.951, 18.771], [3.738, 0.865, 11.999], [3.326, 9.694, 16.863], [9.122, 4.461, 17.433], [1.063, 3.651, 16.507], [9.747, 3.802, 13.511], [3.295, 0.24, 14.238]]}, "structure_after_r2SCAN": {"cell_angstrom": [10.5, 10.5, 30.0], "elements": "Si Si O O O Si O Si Si O O Si O O Si O O O O O O Si O O Si Si Si Si O O O Si O O O O Si O Si O O O O O Si O O O Si O O Si O Si O O Si O O O Si O Si O O O O O Si O Si O Hf O Hf O O O O O O O O O Hf Hf Hf Hf O O O O O O O Hf Hf Hf O O O O O Hf Hf O O O O Hf O Hf O O O Hf O Hf Hf O Hf O O Hf O O O O Hf Hf Hf O Hf O O O O O Hf O Hf O O O Mo O O O O O Mo O O Mo Mo O O O Mo O Ti O O Ti O Mo O O O O O O O O", "tags": "110100111011100001001011010000100110001000000011011111000101111100111011111111111121212121222112112221222221222212122122121212212121112121111222111111111111111111111111111111", "positions_angstrom": [[9.874, 3.767, 11.893], [5.82, 7.609, 9.422], [6.332, 1.3, 5.048], [5.918, 4.473, 10.11], [5.314, 8.679, 8.255], [4.929, 1.329, 5.902], [3.348, 4.336, 10.736], [7.377, 3.74, 10.265], [2.92, 10.104, 12.73], [9.841, 3.925, 6.775], [4.551, 2.378, 9.698], [7.344, 1.14, 11.975], [0.698, 4.587, 11.51], [1.359, 10.039, 5.294], [8.41, 9.022, 7.242], [3.289, 8.158, 5.475], [5.456, 6.79, 6.271], [8.468, 4.372, 11.296], [3.045, 9.826, 7.487], [9.927, 9.384, 6.813], [4.318, 7.187, 9.979], [8.284, 3.799, 7.236], [10.126, 2.315, 11.177], [7.331, 6.755, 15.865], [10.483, 0.13, 5.94], [0.748, 9.391, 10.561], [7.74, 1.018, 5.822], [6.879, 6.454, 6.966], [4.402, 2.863, 5.982], [0.426, 1.409, 6.81], [0.287, 0.235, 9.732], [3.821, 6.833, 6.254], [3.861, 0.31, 5.211], [7.083, 3.362, 18.928], [7.272, 4.198, 14.24], [8.003, 7.577, 6.637], [0.567, 2.962, 7.201], [3.082, 6.84, 7.732], [0.601, 1.818, 9.994], [7.867, 2.301, 6.809], [8.279, 9.181, 8.834], [9.19, 0.723, 5.068], [6.716, 6.516, 8.585], [3.444, 5.372, 5.627], [4.472, 10.071, 8.261], [1.948, 3.514, 6.627], [8.188, 1.867, 13.113], [4.115, 10.407, 9.77], [2.856, 9.693, 5.857], [9.215, 1.869, 18.1], [7.072, 2.212, 10.771], [2.799, 7.272, 9.267], [6.871, 8.118, 10.59], [8.433, 3.08, 14.179], [8.104, 3.951, 8.828], [0.556, 2.949, 8.819], [3.469, 4.04, 6.577], [1.481, 9.862, 11.98], [7.447, 10.14, 6.604], [4.914, 5.993, 16.93], [4.446, 3.991, 9.603], [2.157, 1.805, 10.339], [2.074, 5.255, 11.098], [1.898, 8.583, 9.708], [3.98, 4.497, 8.082], [5.157, 0.792, 7.435], [1.811, 6.107, 9.772], [8.031, 10.36, 11.279], [3.646, 1.294, 10.447], [7.414, 4.981, 6.541], [8.27, 9.018, 10.43], [9.829, 8.573, 10.81], [7.596, 6.87, 20.655], [0.836, 7.089, 19.553], [7.571, 3.56, 20.81], [5.71, 2.729, 21.36], [9.361, 2.677, 21.289], [6.06, 3.831, 16.696], [0.381, 4.156, 19.45], [2.226, 8.058, 21.323], [9.726, 0.11, 20.539], [8.834, 5.206, 20.75], [2.343, 9.339, 24.936], [5.947, 7.95, 21.174], [2.341, 2.655, 23.411], [8.817, 10.31, 18.675], [5.84, 7.904, 23.416], [7.285, 2.232, 17.13], [4.091, 6.5, 22.93], [6.25, 5.173, 20.881], [9.342, 9.335, 24.941], [7.591, 9.022, 23.124], [2.34, 1.279, 24.883], [9.506, 7.675, 21.284], [3.768, 8.738, 19.335], [4.093, -0.011, 24.508], [0.617, 1.719, 20.72], [5.61, 4.87, 18.47], [2.342, 6.529, 24.886], [0.591, 9.022, 23.121], [0.594, 6.501, 22.93], [5.462, 0.071, 20.583], [0.591, 3.772, 23.118], [5.841, 2.656, 23.411], [7.592, -0.012, 24.509], [2.339, 4.087, 24.937], [7.59, 6.502, 22.93], [2.314, 5.446, 20.922], [4.09, 1.251, 22.927], [7.592, 5.239, 24.51], [0.594, 1.25, 22.925], [9.342, 2.654, 23.41], [1.335, 2.079, 13.845], [5.843, 4.083, 24.94], [7.77, 8.619, 19.358], [4.091, 5.239, 24.512], [7.593, 1.25, 22.926], [2.116, 0.1, 18.238], [0.592, 5.238, 24.508], [9.342, 6.526, 24.884], [0.306, 5.785, 20.887], [4.092, 3.773, 23.123], [1.913, 0.109, 20.468], [9.342, 7.904, 23.415], [2.056, 7.03, 14.792], [4.095, 9.025, 23.119], [9.342, 1.274, 24.879], [0.372, 9.484, 18.586], [2.343, 7.905, 23.414], [4.123, 1.592, 20.487], [0.592, -0.011, 24.507], [4.878, 2.909, 13.515], [4.163, 4.717, 21.121], [3.756, 1.075, 18.675], [5.841, 9.333, 24.945], [2.449, 2.638, 21.305], [9.342, 4.085, 24.938], [7.049, 0.607, 18.236], [6.029, 5.304, 15.307], [4.302, 3.581, 19.498], [0.553, 8.996, 20.555], [5.843, 1.273, 24.878], [7.592, 3.773, 23.121], [5.839, 6.524, 24.886], [4.917, 1.347, 14.127], [2.761, 7.081, 17.744], [3.623, 8.63, 12.747], [4.365, 6.144, 19.656], [3.559, 2.306, 15.595], [1.272, 0.692, 16.37], [1.831, 2.109, 15.464], [4.486, 7.912, 15.207], [8.624, 2.396, 15.62], [3.358, 7.044, 13.741], [4.131, 8.002, 16.984], [8.505, 9.208, 16.942], [2.523, 6.227, 12.303], [4.55, 5.693, 13.976], [7.968, 7.551, 17.376], [6.061, 0.573, 12.836], [5.601, 9.086, 19.72], [5.994, 1.322, 15.509], [5.737, 8.469, 17.729], [2.81, 7.123, 19.7], [9.471, 6.864, 17.612], [10.387, 3.35, 17.922], [7.096, 6.31, 18.711], [1.065, 1.831, 18.763], [3.717, 0.841, 11.997], [3.258, 9.541, 16.856], [9.103, 4.33, 17.406], [1.052, 3.512, 16.478], [9.747, 3.784, 13.502], [3.302, 0.172, 14.225]]}, "run_times": ["melt and quench of 2 cells with the learned potential PET-MAD, 64 runs (174 atoms): 2,381 to 6,620 s each on 4 vCPUs (AMD EPYC, Intel Xeon).", "r²SCAN relaxation, 127 runs (174 atoms): 99 to 1,526 s each on 16 vCPUs (AMD EPYC, Intel Xeon).", "HSE06 single point, 4 runs (174 atoms): 614 to 946 s each on 16 vCPUs (AMD EPYC, Intel Xeon)."]}